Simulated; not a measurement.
{"title": "A matched pair for the selective deposition of Mo: MoO₂Cl₂, with BuSH as the inhibitor, on Mo(110) and on GaN", "precursor": "MoO₂Cl₂ [dichlorodioxomolybdenum]", "inhibitor": "BuSH [butanethiol]", "co-reactant": "H₂ [hydrogen]", "series": ["Selective deposition: MoO₂Cl₂ [dichlorodioxomolybdenum], after BuSH [butanethiol], on two surfaces. The first is bare Mo(110), and the second is each member in turn"], "method": "Plane-wave PAW DFT, on periodic slabs. Learned potentials quenched any glass and proposed the poses and paths, and r²SCAN+rVV10 refined the lowest, so it gives the structures, bond lengths and charges. The other functionals' energies are single points on those structures, with hybrids only where the slab has a gap. A lower pose or path may exist, and only a few sorts of first reaction were searched. On a layer those were up to three sorts at what is left of the surface, and one attack on the inhibitor.", "known_errors": "Such calculations failed our test of whether they predict a measured selectivity. A kinetic rule, which we fixed beforehand, turned their energies into a call of growth on one surface, on the other, or with no selectivity. It was right for 22 of 50 published cases (44%), where always saying “no selectivity” is right for 25. Of the 25 selective cases it got 6 and had 3 backwards, and it called 9 of the other 25 selective. Where all the functionals agreed it was right for 19 of 38. On 24 further cases it got 11, as does that same guess. This tests the slabs, the energies and that rule together, and says nothing of any one energy's accuracy. The simpler comparisons of rates that are given here weren't tested themselves, and neither they nor the methods' agreement should be read as a forecast of whether or where a film grows. Each surface is one small, ideal patch, which is taken to stay as it is. A rate is that of the most reactive site that was found, however scarce, so a face with few such sites can seem as reactive as one with many. Steps, grain boundaries, dirt, later reactions, the precursor's decomposition in the gas and the growth of nuclei are left out, so a ratio of first steps' rates isn't a film's selectivity. This method's transition states missed our check against measurements: r²SCAN+rVV10 put 18 of 19, mostly of small molecules on silicon and metals, lower against the gas than experiments do, and was off by 0.38 eV on average (76% of their mean size, or 3.7 decades in a rate at 250 °C), and rev-vdW-DF2 by 0.30 eV (59%). A second check judged r²SCAN+rVV10's mean errors by pass marks that we fixed beforehand. Its measurements are mostly of small molecules, and its desorptions mostly of weakly bound ones, near 200 K. The 55 free-energy barriers to desorption from metals were 22% off, mostly too high, which passes, but is no better than guessing one value for all (rev-vdW-DF2 was 30% off, mostly too low, and misses). Without Au and Ag r²SCAN+rVV10's error is 32%, which would miss. The 31 on bare oxides and graphite were 18% off, which passes (rev-vdW-DF2 was 29% off, and misses). The 20 prefactors of desorption were 1.5 decades off, mostly too high, which only just passes, but is no better than guessing one value for all. The 16 free-energy barriers to a first reaction on metals were 26% off, mostly too low, which misses (rev-vdW-DF2 was 26% off, mostly too low, and misses). The 14 free-energy barriers to a layer's decomposition on metals were 51% off, mostly too high, which misses, and is no better than guessing one value for all (rev-vdW-DF2 was 50% off, and misses). The worst was four times too high, in a perfect layer that left its fragments no free site, and 3 more layers gave no value. The 10 chances that a precursor reacts at a collision were 4.2 decades off, too high in 8, which misses, and is no better than guessing one value for all (rev-vdW-DF2 was 4.0 decades off, too high in 8, and misses). About half of those references are our estimates from the dose that saturates a face, whereas the calculation is for its best site. The 12 chances that H₂ or CH₄ reacts at a collision with a metal were 1.6 decades off, too high in 12, which passes (rev-vdW-DF2 was 1.0 decades off, too high in 10, and passes). The 43 full layers' densities were 27% off, which misses. On metals the outcome was right for 42 of 43 molecules that react on heating, and 18 of 27 that leave whole, which misses. Another 5 of its slowest cases hadn't ended. No rate was checked for a precursor of Mo, Ru or Hf, on a native oxide, or for any precursor on a layer. The GaN slab isn't in its lowest form. The values here count from the slab as it was prepared, unless they say otherwise.", "definitions": "Energies are electronic ones, in eV, with no zero-point term. A binding energy, a top and a reaction energy count from the surface and the molecule apart, and are negative where they lie lower. A reaction's top is its highest saddle, or what stands in for one, and its products may lie higher still. Its barrier is that top above the whole molecule's bound state, as it's given. No barrier was searched between that state and the gas or a path's start, so the desorption barrier is taken as the binding's size. A reaction's values are those of the site where its path was followed, and its product may lie lower at another. A table of the fastest reaction's rates takes each method's own fastest at each temperature. But on a layer each reaction's way in from the gas was followed too, and gives the top where it's the harder step. A layer's loss counts from the intact layer, with any co-reactant apart. It's that of one of the better-held molecules, so a weaker one may go sooner, and the last ones later. A method that has no value for it is given r²SCAN+rVV10's in the fates. Those and the uptakes are a freshly dosed layer's, before any co-reactant. A star marks what is bound to the surface, and ·H a molecule or ligand that has taken up a hydrogen.", "rates": {"about": "Rates are by transition-state theory, from each named method's energies on r²SCAN+rVV10's structures, with a value for each temperature. The spread is the range of the methods' logarithms. rev-vdW-DF2 and optB88-vdW are close kin, so their agreement shows little. Gases are ideal, with their translation, rigid rotation, symmetry number and spin. Calculated vibrations are r²SCAN+rVV10's harmonic ones, of the whole molecule and of the surface's light atoms that it engages. A small imaginary one counts as real, and any under 50 cm⁻¹ is raised to that. Vibrations from the clean face are r²SCAN+rVV10's harmonic ones for the same sort of state without the inhibitor, so they leave out any entropy that crowding takes. Estimated vibrations come from a rule of ours, which turns a gas's rigid motions into soft vibrations and is fitted to calculated ones, so their prefactors are only typical ones. On 919 calculated states, most of them outside that fit, it misses the free energy's thermal part by 12% on average (about 13-fold in a rate at 280 °C), and by far more with bulky ligands, so it's shifted to match a like calculated state where there is one. Every site is taken to cover 0.2 nm², to match the calculated one, to ignore its neighbours and to trap each molecule that strikes it while it's empty. Desorption follows from that by detailed balance. “At once” marks a constant over kT/h, about 10¹³ s⁻¹, where this theory fails and no spread is given. A reaction's rate is how fast an unreacted site is converted for good, if that were its only reaction. A product can fall back until its by-product leaves, or until a further step uses it up, which is assumed to take a second. Only the time that a site spends unreacted is counted, unless a reaction's note says otherwise, so a rate can exceed that step's. A reaction with no barrier, whose product lies below the bound molecule, is taken straight from the gas, with no wait as that molecule, so its rate is an upper limit. A layer's group that leaves as a molecule counts as lost only once it's in the gas. An H atom that splits off an arriving molecule on a metal is assumed not to return. The rate includes the wait for a molecule, so it can't exceed the collisions, and methods that all reach that limit may still differ on the barrier. Tunnelling, other conformers and a weakly bound molecule's free gliding are left out, so the spread isn't the whole error. These are single steps on an ideal face, and not rates of growth.", "celsius": [250, 400, 550], "pressures_Pa": {"precursor": 10, "inhibitor": 100, "co-reactant": 100}}, "surfaces": {"Mo(110)": {"is": "bare Mo(110)", "work_function_eV": {"r²SCAN+rVV10": 4.74}}, "GaN": {"is": "GaN(0001), with OH on three in four of the top Ga atoms and H₂O on the rest", "note": "The slab is undoped, so the field of the crystal's spontaneous polarisation isn't screened by carriers.", "slab's_band_edges_from_the_vacuum_eV": {"r²SCAN+rVV10": {"highest_filled": -6.6, "lowest_empty": -3.56}, "HSE06-D3(BJ)": {"highest_filled": -7.2, "lowest_empty": -3.44}}}}, "precursor_on_the_clean_surfaces": {"Mo(110)": {"cell": "1.12 nm², 64 atoms before the gas, 3×3 k-points and 540 eV", "doubts": ["Some of these results are doubtful; see the notes after them."], "whole_molecule": {"held_by": "4 bonds between its Mo and the face's Mo, 4 bonds between its O and the face's Mo and 5 bonds between its Cl and the face's Mo", "shortest_distances_Å": {"its Mo to the face's Mo": 2.39, "its O to the face's Mo": 1.91, "its Cl to the face's Mo": 2.51}, "its_most_stretched_bond": "Mo–Cl, by 27%", "bader_charge_of_the_bound_molecule_e": -2.42, "binding_energy_eV": {"r²SCAN+rVV10": -5.06, "rev-vdW-DF2": -4.54, "optB88-vdW": -4.52, "spread": "0.54 eV (11%)"}, "vibrations": "calculated", "desorption": {"log10_prefactor_per_second_at_400_C": 17.6, "log10_rate_constant_per_second": {"r²SCAN+rVV10": [-30.1, -19.5, -12.7], "rev-vdW-DF2": [-25.1, -15.5, -9.5], "optB88-vdW": [-24.9, -15.4, -9.4], "spread": [5.2, 4.1, 3.3]}}}, "fastest_reaction_by_r²SCAN+rVV10_at_400_C": {"equation": "MoO₂Cl₂ → MoO₂Cl* + Cl*", "doubts": ["Some of these results are doubtful; see the notes after them."], "sort": "scission of its Mo–Cl bond", "bader_charge_of_the_gas's_atoms_at_its_end_e": -2.71, "vibrations": "calculated", "notes_on_the_results": {"doubts": ["No barrier was found on the path to its product, so its rate is an upper limit.", "Its reaction energy is that of a lower form of the product, to which no way was calculated."]}}, "other_reactions": [{"equation": "MoO₂Cl₂ → MoOCl* + O* + Cl*, in which further bonds part too", "doubts": ["Some of these results are doubtful; see the notes after them."], "notes_on_the_results": {"doubts": ["Another proposed path, which might be lower, came to nothing in DFT.", "One of its bonds parts where no saddle was located, so its saddle is that of another stage.", "Bonds other than its own changed too, and the energies include that."]}}], "notes_on_the_results": {"doubts": ["The bound molecule has a bond far longer than in the gas (Mo–Cl, by 27%), so it's only loosely called whole.", "The single point of the bound molecule has a force of 0.18 eV/Å, where the run that made its structure had 0.02. That run had no spin, and the single point has moments."]}}, "GaN": {"cell": "1.05 nm², 132 atoms before the gas, 2×2 k-points and 540 eV", "doubts": ["Some of these results are doubtful; see the notes after them."], "whole_molecule": {"held_by": "2 bonds between its Mo and the face's O, 1 bond between its O and the face's Ga, 4 hydrogen bonds between its Cl and the face's H and 1 hydrogen bond between its O and the face's H", "shortest_distances_Å": {"its Mo to the face's O": 1.8, "its O to the face's Ga": 1.88, "its Cl to the face's H": 2.08}, "its_most_stretched_bond": "Mo–Cl, by 11%", "bader_charge_of_the_bound_molecule_e": -0.48, "binding_energy_eV": {"r²SCAN+rVV10": -1.63, "rev-vdW-DF2": -1.14, "optB88-vdW": -1.31, "HSE06-D3(BJ)": -1.64, "ωB97M-V": -1.47, "spread": "0.50 eV (31%)"}, "vibrations": "calculated", "desorption": {"log10_prefactor_per_second_at_400_C": 19.4, "log10_rate_constant_per_second": {"r²SCAN+rVV10": [4.4, 7.8, 9.9], "rev-vdW-DF2": [9.2, 11.5, 12.9], "optB88-vdW": [7.6, 10.2, 11.9], "HSE06-D3(BJ)": [4.4, 7.8, 9.9], "ωB97M-V": [6.1, 9.1, 10.9], "spread": [4.8, 3.7, 3.0]}}}, "fastest_reaction_by_r²SCAN+rVV10_at_400_C": {"equation": "O–H* + MoO₂Cl₂ → O–MoO₂Cl* + HCl", "sort": "exchange of its Cl with the face's O–H", "lengths_at_its_top_Å": {"O–H, parting": 1.37, "H–Cl, forming": 1.44, "Mo–O, forming": 1.96}, "reaction_energy_with_the_by_product_in_the_gas_eV": {"r²SCAN+rVV10": -0.38, "rev-vdW-DF2": -0.07, "optB88-vdW": -0.14, "HSE06-D3(BJ)": -0.45, "ωB97M-V": -0.19, "spread": "0.38 eV (100%)"}, "desorption_barrier_of_the_by_product_eV": {"r²SCAN+rVV10": 0.42, "rev-vdW-DF2": 0.33, "optB88-vdW": 0.39, "HSE06-D3(BJ)": 0.41, "ωB97M-V": 0.38, "spread": "0.09 eV (21%)"}, "vibrations": "calculated", "log10_prefactor_per_second_at_400_C": 12.6, "notes_on_the_results": {"doubts": ["A path with a saddle 0.51 eV lower was passed over, for its poorer product or its other stages."]}}, "other_reactions": [{"equation": "O–H* + MoO₂Cl₂ → O–MoOCl₂(OH)*", "r²SCAN+rVV10": {"reaction_energy_eV": -0.96}, "notes_on_the_results": {"doubts": ["At 400 °C its product mostly falls back."]}}], "notes_on_the_results": {"doubts": ["The face has rearranged under the bound molecule, in that 1 of its Ga–O and 3 of its O–H bonds parted. The binding includes that, and no barrier to it was searched for."]}}}, "inhibitor_on_the_clean_surfaces": {"Mo(110)": {"cell": "1.12 nm², 64 atoms before the gas, 3×3 k-points and 510 eV", "whole_molecule": {"held_by": "2 bonds between its S and the face's Mo", "shortest_distances_Å": {"its S to the face's Mo": 2.42}, "bader_charge_of_the_bound_molecule_e": -0.24, "binding_energy_eV": {"r²SCAN+rVV10": -2.05, "rev-vdW-DF2": -1.85, "optB88-vdW": -1.84, "spread": "0.21 eV (10%)"}, "vibrations": "calculated", "desorption": {"log10_prefactor_per_second_at_400_C": 17.8, "log10_rate_constant_per_second": {"r²SCAN+rVV10": [-0.9, 3.3, 5.9], "rev-vdW-DF2": [1.0, 4.8, 7.1], "optB88-vdW": [1.1, 4.9, 7.2], "spread": [2.0, 1.6, 1.3]}}}, "fastest_reaction_by_r²SCAN+rVV10_at_400_C": {"equation": "BuSH → C₄H₉S* + H*", "sort": "a reaction in which its S–H bond parts", "lengths_at_its_top_Å": {"S–H, parting": 1.41}, "bader_charge_of_the_gas's_atoms_at_its_end_e": -1.1, "vibrations": "calculated and estimated", "log10_prefactor_per_second_at_400_C": 12.4}, "other_reactions": [{"equation": "BuSH → SBu* + H*, by S–H scission"}, {"equation": "BuSH → C₄H₉S* + H*, by C–H scission"}]}, "GaN": {"cell": "1.05 nm², 132 atoms before the gas, 2×2 k-points and 540 eV", "whole_molecule": {"held_by": "1 hydrogen bond between its S and the face's H and 1 hydrogen bond between its H and the face's O", "shortest_distances_Å": {"its S to the face's H": 2.25, "its H to the face's O": 2.01}, "bader_charge_of_the_bound_molecule_e": 0.03, "binding_energy_eV": {"r²SCAN+rVV10": -0.66, "rev-vdW-DF2": -0.58, "optB88-vdW": -0.75, "HSE06-D3(BJ)": -0.67, "ωB97M-V": -0.61, "spread": "0.17 eV (26%)"}, "vibrations": "calculated", "desorption": {"log10_rate_constant_per_second": {"r²SCAN+rVV10": [12.1, "at once", "at once"], "rev-vdW-DF2": [12.8, "at once", "at once"], "optB88-vdW": [11.2, 12.5, "at once"], "HSE06-D3(BJ)": [11.9, 13.1, "at once"], "ωB97M-V": [12.5, "at once", "at once"], "spread": [1.6, null, null]}}}, "fastest_reaction_by_r²SCAN+rVV10_at_400_C": {"equation": "OH* + BuSH → SBu* + H₂O", "sort": "condensation of its S–H with the face's O–H group", "lengths_at_its_top_Å": {"S–H, parting": 1.95, "H–O, forming": 0.99, "Ga–S, forming": 2.92}, "desorption_barrier_of_the_by_product_eV": {"r²SCAN+rVV10": 0.56, "rev-vdW-DF2": 0.5, "optB88-vdW": 0.53, "HSE06-D3(BJ)": 0.51, "ωB97M-V": 0.46, "spread": "0.10 eV (18%)"}, "vibrations": "calculated", "log10_prefactor_per_second_at_400_C": 10.5, "notes_on_the_results": {"doubts": ["A path with a saddle 0.56 eV lower was passed over, for its poorer product or its other stages."]}}}}, "inhibitor_layers": {"Mo(110)": {"form": "a layer of C₄H₉S from BuSH, held by S–Mo bonds (BuSH → C₄H₉S* + ½ H₂)", "molecules_in_the_cell": 9, "molecules_per_nm2": 5.9, "height_Å": 7.8, "bonds_to_the_face": {"S–Mo": {"for_each_molecule": 3.0, "mean_Å": 2.52}}, "share_of_the_face_hidden_from_above": 1.0, "widest_opening_from_above_Å": 0.0, "widest_opening_with_one_missing_Å": 0.5, "energy_of_adding_the_first_eV": {"r²SCAN+rVV10": -3.02, "rev-vdW-DF2": -2.81, "optB88-vdW": -2.8, "spread": "0.22 eV (7%)"}, "loss_by_heat": {"equation": "C₄H₉S* → C₄H₉* + S*", "doubts": ["Some of these results are doubtful; see the notes after them."], "vibrations": "calculated and estimated", "notes_on_the_results": {"doubts": ["By r²SCAN+rVV10 at 400 °C its product mostly falls back, so its rate of crossing is an upper limit on its decomposing by this path.", "In C₄H₉S* → C₄H₉* + S* nothing was followed to the gas. Its products were reached by no joined path, and may still lie far above their lowest places. So the molecule may decompose nearly as fast as it crosses that top.", "Its reaction energy is that of a lower form of the product, to which no way was calculated.", "The layer is crowded, in that its weakest molecule gains 0.7 eV less than a lone one in r²SCAN+rVV10. Any one molecule's loss can relieve that, so a fast loss may only thin the layer."]}}, "loss_by_H₂": {"equation": "C₄H₉S* + H₂ → BuSH + H*", "doubts": ["Some of these results are doubtful; see the notes after them."], "reaction_energy_with_the_by_product_in_the_gas_eV": {"r²SCAN+rVV10": 1.88, "rev-vdW-DF2": 1.78, "optB88-vdW": 2.0, "spread": "0.22 eV (12%)"}, "vibrations": "calculated", "log10_rate_per_molecule_per_second": {"r²SCAN+rVV10": [-10.2, -4.6, -2.1], "rev-vdW-DF2": [-7.8, -3.8, -1.6], "optB88-vdW": [-9.7, -5.4, -2.9], "spread": [2.4, 1.6, 1.3]}, "notes_on_the_results": {"doubts": ["Its saddle is that of one stage of the reaction, and wasn't joined to the reactants and the product, so a higher one may lie on the way.", "The saddle relaxes back to a split H₂, whose energy is known only in r²SCAN+rVV10. The other methods' rates shift that by their median difference in 35 like losses on this face.", "This is of H₂'s binding. No bound state of the whole molecule was found.", "The layer is crowded, in that its weakest molecule gains 0.7 eV less than a lone one in r²SCAN+rVV10. Any one molecule's loss can relieve that, so a fast loss may only thin the layer."]}}}, "GaN": {"form": "a layer of C₄H₉S from BuSH, held by S–Ga bonds, in place of some of the face's OH (BuSH + OH* → C₄H₉S* + H₂O)", "doubts": ["Some of these results are doubtful; see the notes after them."], "molecules_in_the_cell": 3, "molecules_per_nm2": 2.9, "height_Å": 5.8, "bonds_to_the_face": {"S–Ga": {"for_each_molecule": 1.0, "mean_Å": 2.28}}, "share_of_the_face_hidden_from_above": 0.63, "widest_opening_from_above_Å": 5.4, "widest_opening_with_one_missing_Å": 5.8, "face's_protons_left_in_the_cell": {"O–H": 12}, "energy_of_adding_the_first_eV": {"r²SCAN+rVV10": -0.26, "rev-vdW-DF2": -0.26, "optB88-vdW": -0.32, "HSE06-D3(BJ)": -0.46, "ωB97M-V": -0.26, "spread": "0.20 eV (77%)"}, "notes_on_the_results": {"doubts": ["By r²SCAN+rVV10 this form wouldn't be taken up in 100 s at 100 Pa and then stay for a second, between 100 and 300 °C, so the layer may not form.", "The layer that we call full hides 63% of the face, not counting the face's own groups, and has an opening 5.4 Å wide. Molecules in another form might fill that."]}}}, "precursor_on_a_full_layer": {"GaN": "It wasn't calculated, since this layer isn't shown to stay at any of these temperatures, by any of the methods."}, "precursor_on_a_layer_with_one_molecule_missing": {"Mo(110)": {"note": "These take the layer as given, though r²SCAN+rVV10 doesn't show it to stay at 250 or 400 or 550 °C.", "cell": "1.54 nm², with 200 atoms in the slab and its layer, 2×2 k-points and a cutoff of 540 eV", "doubts": ["Some of these results are doubtful; see the notes after them."], "not_searched": ["The products of scission of its Mo–Cl bond didn't keep their bonds as DFT relaxed them."], "whole_molecule": {"held_by": "the charge that it has traded with the surface, with no bond or hydrogen bond, going by distances", "shortest_distances_Å": {"its Mo to an inhibitor's H": 3.21}, "height_of_its_Mo_above_the_undisturbed_layer's_highest_heavy_atom_Å": 1.0, "bader_charge_of_the_bound_molecule_e": -0.6, "binding_energy_eV": {"r²SCAN+rVV10": -1.08, "rev-vdW-DF2": -0.75, "optB88-vdW": -0.92, "spread": "0.33 eV (31%)"}, "vibrations": "estimated", "desorption": {"log10_prefactor_per_second_at_400_C": 16.4, "log10_rate_constant_per_second": {"r²SCAN+rVV10": [7.4, 9.4, 10.7], "rev-vdW-DF2": [10.6, 11.9, 12.7], "optB88-vdW": [8.9, 10.6, 11.6], "spread": [3.2, 2.5, 2.0]}}}, "notes_on_the_results": {"doubts": ["The whole precursor binds more strongly once it has entered between the inhibitors, which is listed as a reaction.", "The bound precursor is partly or wholly an ion, with no bond to the face or the layer. Such ions repel, so this binding holds only for about one to a cell, and doesn't show that they would fill the sites. No hybrid checked that transfer of charge, which semilocal functionals tend to overstate."]}}, "GaN": "It wasn't calculated, since this layer isn't shown to stay at any of these temperatures, by any of the methods."}, "comparison": {"about": "These are calculated steps on ideal slabs, and no forecast of whether or where a film grows, even where the methods agree. A rule that we built on such steps called 22 of 50 published cases of selective deposition rightly (44%), where always saying “no selectivity” gets 25. What follows comes from the same states as the rates above. The precursor's uptake is how often an empty site gains it for at least a second. Where the bound molecule stays that long, every collision is assumed to count, less any that a calculated saddle before that state turns back. Otherwise it's the collisions times the chance of its likeliest reaction that leaves its central atom there. It has a range where a product can fall back or carry that atom off, or where the whole molecule, if it ignored its neighbours, would fill most sites but leaves within a second, as the further step that uses that state up takes a second or no time. Where r²SCAN+rVV10 has a by-product leave within that second, its calculated exit is the further step, and gives no range. By our own criterion the inhibitor stays where a lone molecule takes the layer's form within 100 s at 100 Pa, and then can't return to the gas within a second. A form that loses an H to a metal, or an acidic one to a bare metallic nitride's N or a metal's adsorbed O (whose hop to the metal is assumed), stays instead unless it's over 0.2 eV uphill in free energy, with that H adsorbed or gone as H₂ at 0.1 Pa, and always where we lack the H's energy. The layer is then taken to be complete, unless heat removes one of its molecules, or takes one over the top of a scission on a metal (other than a β hydrogen's), within a second, which may only thin it, and the precursor then has no rate. Nor has it where a form that wouldn't last crosses such a top, or loses one of two fragments other than H, sooner than it returns to the gas. Otherwise, where no form stays the surface is taken to be clean, though a few molecules may still break there, and where only another form does, whose layer wasn't calculated, the precursor has no rate. A layer is full by our own cut-off on what a further molecule gains, and a missing molecule's site is as it was before the inhibitor came. Further bonds, cross-links and reactions of a molecule's leftover ligands are left out, and only a few sorts of loss were searched. A form that has given off a by-product is assumed not to return, though on a hydroxylated oxide it might, by taking a neighbouring OH's proton.", "the_inhibitor's_fate": {"Mo(110)": {"r²SCAN+rVV10": ["thins or decomposes", "thins or decomposes", "thins or decomposes"], "rev-vdW-DF2": ["thins or decomposes", "thins or decomposes", "thins or decomposes"], "optB88-vdW": ["thins or decomposes", "thins or decomposes", "thins or decomposes"]}, "GaN": {"r²SCAN+rVV10": ["reacts too slowly to stay", "reacts too slowly to stay", "reacts too slowly to stay"], "rev-vdW-DF2": ["reacts too slowly to stay", "reacts too slowly to stay", "reacts too slowly to stay"], "optB88-vdW": ["reacts too slowly to stay", "reacts too slowly to stay", "reacts too slowly to stay"], "HSE06-D3(BJ)": ["reacts too slowly to stay", "reacts too slowly to stay", "reacts too slowly to stay"], "ωB97M-V": ["reacts too slowly to stay", "reacts too slowly to stay", "reacts too slowly to stay"]}}, "log10_of_the_precursor's_uptake_on_Mo(110)_over_that_on_GaN": {"without the inhibitor": {"r²SCAN+rVV10": ["0.2 to 1.3", "1.3 to 2.5", "2.3 to 3.3"], "rev-vdW-DF2": ["2.3 to 5.2", "3.3 to 5.6", "3.9 to 5.8"], "optB88-vdW": ["0.8 to 4.0", "2.1 to 4.6", "2.9 to 5.0"], "spread": [3.9, 3.1, 2.5]}}, "at_400_C": {"without the inhibitor": "By r²SCAN+rVV10, on Mo(110) the precursor binds by 5.1 eV and stays, and is assumed to be taken up at every collision, which is an upper limit, as any barrier on its way in is left out. On Mo(110) its bound state already has a bond far longer than in the gas, and so is partly reacted. On GaN the precursor is taken up by reacting (O–H* + MoO₂Cl₂ → O–MoO₂Cl* + HCl), at about 10^2 s⁻¹, or at about 10^3 s⁻¹ if the product of another path (O–H* + MoO₂Cl₂ → O–MoOCl₂(OH)*), which can fall back, is used up at once. On GaN part of that reaction's way has no calculated top, so the rate may be too high. On GaN that reaction may have an easier way than the one that is given, so the rate may be too low. Its calculated uptake is at least tenfold faster on Mo(110) by all 3 methods. It's over 1 s⁻¹ on both by r²SCAN+rVV10."}}, "run_times": {"about": "Measured hours of all the calculations that this pair draws on, most of which other records share. A card is a GPU.", "programs": ["dft", "dft", "PET-MAD-S 1.6.0", "dft-python", "simple-dftd3 1.7"], "r²SCAN+rVV10": {"core_hours": 2464.54}, "rev-vdW-DF2": {"core_hours": 280.41}, "optB88-vdW": {"core_hours": 310.76}, "HSE06-D3(BJ)": {"core_hours": 174.94}, "ωB97M-V": {"core_hours": 461.12}, "searches, and other runs": {"core_hours": 899.58, "card_hours": 0.3}}}